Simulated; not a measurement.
{"formula": "NaMnVO4", "space_group": "Pnma", "property": "refractive index and optical absorption", "method": {"name": "r²SCAN+U by independent particles, moved to HSE06's gap, without excitons, local fields, phonons or spin–orbit coupling", "program": "dft", "known_error": "We have no test on magnets, and in our tests on 54 other crystals with direct gaps over 1.2 eV, it missed the refractive index measured below the gap by 3% on average."}, "notes": ["In a magnet one shift for all transitions is crude, and those within an ion's own shell, which colour many such crystals, are missing.", "The onsets share the error of HSE06's gap. In our tests on 44 magnetic insulators of 3d metals, HSE06 missed the measured gap, mostly an edge of absorption, by 0.7 eV on average, and was usually too wide.", "The remaining notes are on the crystal's structure and ground state.", "In our tests on oxides of divalent Mn or Ni, the gap in r²SCAN with a U was mostly too narrow, by up to 1.8 eV.", "r²SCAN+U can choose the wrong magnetic order, or give one to a crystal that really has none."], "values": {"refractive_index_at_long_wavelengths": 2.04, "electronic_permittivity": 4.15, "refractive_index_at_589_nm": 2.12, "refractive_index_at_589_nm_by_polarisation": {"along a": 2.13, "along b": 2.08, "along c": 2.15}, "birefringence_at_long_wavelengths": 0.057, "birefringence_at_589_nm": 0.067, "abbe_number": 15, "onset_of_direct_absorption_at_1_per_μm_eV": 3.6, "onset_above_band_gap_eV": 0.03, "onset_of_direct_absorption_at_10_per_μm_eV": 3.65, "direct_absorption_at_589_nm_per_μm": 0, "efficiency_of_an_ideal_solar_cell_0.5_μm_thick_by_direct_absorption_percent": 0.9}, "structure": {"cell": {"a": 9.549, "b": 6.856, "c": 5.29}, "sites": [["Na", "4c", 0.1472, 0.25, 0.4859], ["Mn", "4a", 0, 0, 0], ["V", "4c", 0.3199, 0.25, 0.9801], ["O", "4c", 0.1375, 0.25, 0.9396], ["O", "4c", 0.3774, 0.25, 0.2911], ["O", "8d", 0.1149, 0.5535, 0.3265]], "relaxed_in": "r²SCAN+U (U = 1.7 eV on Mn and 1 eV on V)", "starting_structure": "a measured one from the Crystallography Open Database"}, "ground_state": {"method": "r²SCAN+U", "program": "dft", "energy_above_hull_meV_per_atom": 0, "magnetic_order": "antiferromagnetic"}, "notes_on_the_results": {"notes": ["Every transition is moved up by 1.02 eV, which makes the least direct gap 3.60 eV, as in HSE06. The band gap in HSE06 is 3.57 eV, and without phonons nothing is absorbed between the two.", "The transition across r²SCAN+U's least direct gap is weak: its Kane energy 2|p|²/m is 0.07 eV, as a mean over polarisations (0.14 along a, 0.06 along b and 0.01 along c). Several states lie at each end, and the Kane energy is summed over those at one end. The first transition at that point whose mean Kane energy is 1 eV or more lies 1.52 eV higher. But absorption is strong just above that gap, so the transition across the least direct gap doesn't describe the edge.", "The polarisations' onsets lie close together: their spread, from where one reaches 1 per μm to where all do, is 0.02 eV.", "Up to 11 eV, the mean ε₂, smoothed, has 5 peaks, of which the lowest in energy and the most prominent are 3.9 at 3.8 eV, 2.2 at 4.4 eV, 4.4 at 5.4 eV and 4.6 at 7.6 eV."]}, "run_times": {"this_property": ["HSE06 single point with band energies (56 atoms, 12 k-points, bands at 6 k-points, spin-polarised): 97 s on 32 vCPUs (AMD EPYC).", "r²SCAN+U single point with independent-particle optics, 2 runs (56 atoms, 60 k-points, spin-polarised): 21 s (1 k-point for the optics, 164 empty bands) and 19 min (234 empty bands) on one H100 GPU.", "Together these used 52 vCPU-minutes and 20 min of an H100."]}}